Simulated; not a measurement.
{"formula": "TlVO2(SO4)·3H2O", "space_group": "P2_1", "property": "piezoelectric response", "method": {"name": "r²SCAN, from the Berry phases and stresses of strained cells, the Born charges and the vibrations at Γ, at 0 K", "program": "dft", "known_error": "In our tests of r²SCAN on three crystals like wurtzite, d₃₃ was 2 to 20% from the measured one, and a soft crystal's coefficients, or those whose electrons' and atoms' parts largely cancel, can be much further off."}, "notes": ["The H nuclei's zero-point motion is left out, and can change the response greatly where a hydrogen bond is short or a group of atoms turns easily.", "The coefficients are the independent ones of one domain, in Voigt's notation, with x along a and y in the plane of a and b. e is for a held strain, and d for a free crystal. Both change sign in the inverted crystal.", "The values leave out spin–orbit coupling.", "The remaining notes are on the crystal's structure and ground state.", "In our tests on thirteen oxides of pentavalent V, the gap in r²SCAN was from 13% narrower than the measured one to 30% wider, and more often wider."], "structure": {"cell": {"a": 6.212, "b": 9.797, "c": 6.703, "beta": 107.99}, "sites": [["Tl", "2a", 0.1794, -0.0034, 0.1784], ["V", "2a", 0.123, 0.3418, 0.3765], ["H", "2a", 0.0266, 0.1083, 0.6489], ["H", "2a", 0.1906, 0.613, 0.2675], ["H", "2a", 0.2794, 0.5499, 0.6921], ["H", "2a", 0.3252, 0.4161, 0.8177], ["H", "2a", 0.3897, 0.6881, 0.076], ["H", "2a", 0.4694, 0.1968, 0.6903], ["S", "2a", 0.4141, 0.847, 0.7346], ["O", "2a", 0.0449, 0.2895, 0.137], ["O", "2a", 0.0681, 0.5538, 0.2881], ["O", "2a", 0.1821, 0.2006, 0.5164], ["O", "2a", 0.1787, 0.8725, 0.5882], ["O", "2a", 0.2258, 0.4559, 0.6887], ["O", "2a", 0.3777, 0.7097, 0.2134], ["O", "2a", 0.4402, 0.3886, 0.3977], ["O", "2a", 0.4419, 0.7019, 0.7885], ["O", "2a", 0.4609, 0.9341, 0.9186]], "relaxed_in": "r²SCAN", "starting_structure": "a calculated one from the Materials Project"}, "values": {"largest_longitudinal_e_C_per_m2": 0.3, "largest_longitudinal_d_pC_per_N": 6.8, "largest_shear_d_pC_per_N": 11.8, "size_of_hydrostatic_d_pC_per_N": 6.2, "largest_longitudinal_g_mV_m_per_N": 84.4, "largest_thickness_coupling_k2_percent": 2.3, "largest_shear_thickness_coupling_k2_percent": 2.5, "largest_clamped_film_e31f_C_per_m2": 0.21, "largest_harvesting_figure_GPa": 0.54, "e_C_per_m2": {"e14": 0.03, "e16": -0.15, "e21": -0.09, "e22": -0.26, "e23": -0.17, "e25": 0.11, "e34": -0.02, "e36": 0.13}, "d_pC_per_N": {"d14": 1.3, "d16": -9.8, "d21": 0.5, "d22": -4.6, "d23": -2.2, "d25": 6.7, "d34": -0.1, "d36": 8.4}, "elastic_constants_GPa": {"C11": 143, "C12": 15.7, "C13": 27.0, "C22": 44.3, "C23": 20.7, "C33": 50.6, "C44": 12.6, "C55": 16.5, "C66": 15.5, "C15": -4.8, "C25": -3.2, "C35": 3.6, "C46": -1.8}}, "ground_state": {"method": "r²SCAN", "program": "dft", "energy_above_hull_meV_per_atom": 1, "magnetic_order": "none"}, "notes_on_the_results": {"notes": ["The longitudinal e is largest in size along (x, y, z) = (−0.52, 0.77, 0.37), at −0.30 C/m². Of that, −0.10 comes from the electrons with the atoms held, and −0.20 from the atoms' shifts, to which the vibration at 289 cm⁻¹ (69% O and 27% V, by kinetic energy) gives −0.14.", "A plate's most nearly longitudinal thickness vibration has a coupling k² of up to 2.3%, with the plate's normal along (x, y, z) = (−0.28, 0.92, 0.28). Along it, the static permittivity with the cell held is 8.1, and the stiffness against stretching is 47 GPa. A shear thickness vibration's k² is up to 2.5%, with the normal along (x, y, z) = (−0.90, 0.00, 0.43). Its motion is along (x, y, z) = (0.00, 1.00, 0.00), with an e of 0.19 C/m² in size and a stiffness at zero field of 16.3 GPa. The static permittivity along that normal is 10.0.", "In a film that its substrate holds in the plane, the transverse coefficient e₃₁,f, which is the charge on its faces for a stretch in the plane, is up to 0.21 C/m² in size, with the film's normal along (x, y, z) = (−0.37, 0.63, 0.69). With that normal, e₃₁,f is +0.21 C/m² for a stretch along (x, y, z) = (0.91, 0.39, 0.14), against −0.04 for one across that. Of the +0.21, +0.04 comes from the electrons with the atoms held, and +0.17 from the atoms' shifts, to which the vibration at 289 cm⁻¹ (69% O and 27% V, by kinetic energy) gives +0.13. The harvesting figure e₃₁,f²/ε is up to 0.54 GPa, with the normal along (x, y, z) = (−0.36, 0.64, 0.68), where the film's relative permittivity is 8.8.", "In size, the largest longitudinal d is 6.8 pC/N, along (x, y, z) = (−0.60, 0.70, 0.40). The largest voltage coefficient g of a plate with electrodes on its faces, which is d over the free crystal's permittivity, both along its normal, is 84.4 mV m/N, along (x, y, z) = (−0.54, 0.75, 0.38). The largest shear coefficient of any cut is 11.8 pC/N in size, with the field along (x, y, z) = (−0.92, 0.00, 0.38), and the shear in a plane that contains the field. The hydrostatic coefficient, which is the polarisation that an equal pressure on all sides gives, is 6.2 pC/N in size. For a field along the polar axis, in whichever sense gives the larger result, the least of the three principal strain coefficients is −2.8 pC/N."]}, "run_times": {"this_property": ["r²SCAN DFPT Γ-point phonons, permittivity and Born charges with their ground state (36 atoms, 24 k-points, further k-points of its own for the field's response): 3.7 min on 16 vCPUs (Intel Xeon).", "r²SCAN single point with Berry-phase polarisation, 9 runs (36 atoms, 48 k-points): 15 to 30 s each on 16 vCPUs (Intel Xeon), summing to 3.2 min.", "Together these used 1.8 vCPU-hours."]}}